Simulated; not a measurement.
{"formula": "BaPdInGa", "space_group": "R3m", "property": "orbital make-up of the electronic states", "method": {"name": "r²SCAN, with Löwdin's projections of the states", "program": "our DFT code", "known_error": "In our tests on 61 crystals, our DFT code and VASP agreed within 0.05 eV on a centre and 1 point on a share nine times in ten, but another choice of orbitals often changes a share by 10 to 60% of itself, and typically moves a centre by 0.1 eV, or by 0.3 for an early metal's d and 0.7 for a metal's p."}, "notes": ["Our DFT code projects the states on free atoms' orbitals, made orthogonal by Löwdin's method, and our own script averages over energy, so counts and shares are approximate.", "A shell's centre is the mean energy of the middle 80% of its filled states, over all its element's atoms, and its marks are the means around their 10% and 90% points. Its count includes its share of the bonds, so a formally empty shell has one too.", "Energies are from the Fermi level, and states are counted down to −12 eV, or −17 for Ba 5p, In 5s, In 5p, Ga 4s and Ga 4p. A shell may have gaps between its marks, so its centre is a mean and needn't be a level. Weight in a distant band can pull a mark far out, and the centre too.", "Densities of states are of both spins, and are converged to about 5%, except beside narrow peaks and in dips. Those at the Fermi level are averaged over about 0.1 eV, so beside a steep edge they take in its tail.", "The rest of the states lies in shells that aren't named, such as most elements' outer s, or in no orbital, as between the atoms. Most metals' empty p shells aren't projected on, so their neighbours' counts and shares take in part of that weight.", "The empty d shell of Ba is projected on for the shares, and not for the counts.", "The d shell of Ba is wide enough to take in part of the neighbours' states, so its weight at the Fermi level can be too high.", "These states are calculated without spin–orbit coupling, which would split Ba 5p and In 5p."], "structure": {"cell": {"a": 4.511, "c": 18.39}, "sites": [["Ba", "3a", 0, 0, 0], ["Pd", "3a", 0, 0, 0.1944], ["In", "3a", 0, 0, 0.8018], ["Ga", "3a", 0, 0, 0.5388]], "relaxed_in": "r²SCAN", "starting_structure": "a calculated one from the Alexandria database"}, "values": {"filled_shells": {"Ba 5p": {"electrons_per_atom": 5.9, "centre_eV": -13.9, "lower_mark_eV": -14.1, "upper_mark_eV": -13.7}, "Pd 4d": {"electrons_per_atom": 9.4, "centre_eV": -3.07, "lower_mark_eV": -4.3, "upper_mark_eV": -2.0}, "In 5s": {"electrons_per_atom": 1.3, "centre_eV": -5.21, "lower_mark_eV": -8.1, "upper_mark_eV": -1.4}, "In 5p": {"electrons_per_atom": 2.3, "centre_eV": -2.37, "lower_mark_eV": -7.7, "upper_mark_eV": -0.3}, "Ga 4s": {"electrons_per_atom": 1.3, "centre_eV": -6.28, "lower_mark_eV": -8.3, "upper_mark_eV": -1.8}, "Ga 4p": {"electrons_per_atom": 2.4, "centre_eV": -2.55, "lower_mark_eV": -6.8, "upper_mark_eV": -0.3}}, "states_at_the_fermi_level_per_eV_per_atom": 0.76, "mean_states_per_eV_per_atom_in_ranges_from_the_fermi_level": {"−1.5 to 0 eV": 0.51, "−0.3 to 0 eV": 0.64, "0 to 0.3 eV": 0.69, "0 to 1.5 eV": 0.54}, "shares_at_the_fermi_level_percent": {"Ba 5d": 29, "Ga 4p": 28, "In 5p": 21, "Pd 4d": 12, "Ga 4s": 3, "In 5s": 1, "the rest": 6}, "states_at_the_fermi_level_per_eV_per_atom_of_its_element": {"Ba 5d": 0.88, "Pd 4d": 0.36, "In 5s": 0.035, "In 5p": 0.65, "Ga 4s": 0.087, "Ga 4p": 0.85}}, "ground_state": {"method": "r²SCAN", "program": "our DFT code", "energy_above_hull_meV_per_atom": 100, "magnetic_order": "none"}, "notes_on_the_results": {"notes": ["Within 1.5 eV of the Fermi level the density of states, per eV and atom and averaged over about 0.1 eV, is highest (0.84) at +1.30 eV. Within 1.5 eV of the Fermi level it is lowest (0.23) at +0.75 eV."]}, "run_times": {"this_property": ["Our DFT code, r²SCAN single point with density of states, 2 runs (4 atoms, 9×9×9 k-mesh, 17×17×17 k-mesh for the density of states): 30 to 51 s each on 16 vCPUs (Intel Xeon).", "Of these, the runs added for the analysis of the shells (methods run: r²SCAN) used 8.0 vCPU-minutes.", "Of these, the runs added for the analysis of the Fermi level (methods run: r²SCAN) used 14 vCPU-minutes.", "A calculation may also rest on runs that weren't added for it."]}}